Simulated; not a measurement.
{"formula": "CaSi2", "space_group": "R-3m", "property": "Seebeck coefficient against doping and temperature", "of": {"carriers": "holes"}, "method": {"name": "Boltzmann equation at a constant relaxation time, on HSE06's bands with spin–orbit coupling", "program": "The DFT code and BoltzTraP2 26.3.1", "known_error": "In our tests on five undoped semimetals at 300 K, it had the wrong sign in two, and missed the measured coefficients by 8 to 79 μV/K, while it gave another, Fe₂VAl, a false gap of about 1 eV. In later tests with the DFT code on ScAs and WSi₂, whose bands overlap by over 1 eV, it had the right signs, and missed their small coefficients by up to 7 μV/K. Our only test on a doped crystal whose bands overlap by over 0.1 eV in r²SCAN was Cu₃SbSe₄, which is really a semiconductor, and there it missed measured coefficients by up to 370 μV/K. Our tests had bands that were fitted to HSE06's levels at fewer k-points."}, "notes": ["Each mass is that of one parabolic band with as many holes and the same conductivity or Seebeck coefficient. Those are of the holes alone, and count the undoped crystal's own among them.", "The values without an axis are for grains of all orientations side by side.", "While one sign of carrier conducts, the coefficient depends on how the relaxation time changes with energy, and not on its length. The second set of values has scattering in proportion to the density of states, which in doped crystals missed measurements by more, nearly always falling short, and sometimes had the wrong sign. Among undoped semimetals it had the measured sign in CoSi, NbP, NbAs, TaAs and ScAs, but on r²SCAN's bands not in Fe₂VAl.", "Doping only moves the Fermi level in the static crystal's bands, which is crude at 10²¹ per cm³. Phonon drag and polarons are left out, and whether the crystal can be so doped or so heated isn't calculated."], "caution": "Some of these results are doubtful; see the notes after them.", "structure": {"cell": {"a": 3.837, "c": 15.823}, "sites": [["Ca", "3a", 0, 0, 0], ["Si", "6c", 0, 0, 0.197]], "relaxed_in": "r²SCAN", "starting_structure": "a calculated one from the Materials Project"}, "values": {"net_doping_per_cm3": [1e+18, 1e+19, 1e+20, 1e+21], "seebeck_coefficient_microvolt_per_K": {"300 K": [-27, -27, -25, 8], "600 K": [-46, -46, -42, 15], "900 K": [-55, -55, -50, 16]}, "seebeck_coefficient_with_scattering_by_density_of_states_microvolt_per_K": {"300 K": [37, 38, 45, -2], "600 K": [80, 80, 82, 0], "900 K": [79, 79, 77, 7]}, "seebeck_coefficient_by_axis_microvolt_per_K": {"a": {"300 K": [-51, -51, -49, 10], "600 K": [-89, -89, -86, 17], "900 K": [-109, -109, -105, 12]}, "c": {"300 K": [-7, -7, -6, 7], "600 K": [-10, -9, -8, 14], "900 K": [-8, -7, -5, 19]}}, "conductivity_over_relaxation_time_1e18_per_ohm_m_s": {"300 K": [81, 81, 77, 79], "600 K": [84, 83, 80, 79], "900 K": [88, 87, 85, 81]}, "conductivity_over_relaxation_time_by_axis_1e18_per_ohm_m_s": {"a": {"300 K": [55, 54, 50, 39], "600 K": [58, 57, 53, 39], "900 K": [62, 61, 57, 40]}, "c": {"300 K": [130, 130, 130, 160], "600 K": [140, 140, 130, 160], "900 K": [140, 140, 140, 160]}}, "undoped_seebeck_coefficient_microvolt_per_K": {"300 K": -27, "600 K": -46, "900 K": -55}, "undoped_seebeck_coefficient_with_scattering_by_density_of_states_microvolt_per_K": {"300 K": 37, "600 K": 80, "900 K": 79}, "undoped_seebeck_coefficient_by_axis_microvolt_per_K": {"a": {"300 K": -51, "600 K": -89, "900 K": -109}, "c": {"300 K": -7, "600 K": -10, "900 K": -8}}, "undoped_conductivity_over_relaxation_time_1e18_per_ohm_m_s": {"300 K": 81, "600 K": 84, "900 K": 88}, "undoped_conductivity_over_relaxation_time_by_axis_1e18_per_ohm_m_s": {"a": {"300 K": 55, "600 K": 58, "900 K": 62}, "c": {"300 K": 130, "600 K": 140, "900 K": 140}}, "undoped_carriers_of_each_sign_per_cm3": {"300 K": 4.8e+20, "600 K": 5.1e+20, "900 K": 5.6e+20}, "fermi_level_below_the_valence_band_top_eV": {"300 K": [0.75, 0.76, 0.77, 1.1], "600 K": [0.78, 0.78, 0.79, 1.09], "900 K": [0.81, 0.81, 0.82, 1.09]}, "conductivity_mass_in_electron_masses": {"300 K": [0.26, 0.26, 0.26, 0.35], "600 K": [0.27, 0.27, 0.27, 0.36], "900 K": [0.28, 0.28, 0.28, 0.36]}, "seebeck_mass_in_electron_masses": {"300 K": [0.22, 0.22, 0.22, 0.27], "600 K": [0.22, 0.22, 0.22, 0.27], "900 K": [0.23, 0.23, 0.23, 0.27]}, "highest_power_factor_over_relaxation_time_1e10_W_per_m_K2_s": {"300 K": 0.51, "600 K": 1.7, "900 K": 2.2}, "doping_at_that_power_factor_per_cm3": {"300 K": 9e+20, "600 K": 1e+21, "900 K": 1e+21}, "seebeck_coefficient_at_that_power_factor_microvolt_per_K": {"300 K": 8, "600 K": 15, "900 K": 16}, "overlap_of_these_bands_eV": 0.88}, "ground_state": {"method": "r²SCAN", "program": "dft", "energy_above_hull_meV_per_atom": 0, "magnetic_order": "none"}, "notes_on_the_results": {"notes": ["HSE06's levels were calculated at every k-point. A rough fit to them, from r²SCAN's bands, served only to choose the first of those k-points.", "The bands have an overlap of 0.88 eV, against an overlap of 0.86 eV in r²SCAN with spin–orbit coupling. A narrow gap or an overlap can change much with the method, and these results with it.", "Within 0.3 eV of their top, the valence bands have maxima at a point near k = (0.06, 0.02, 1.49) (6 valleys). Here k is in the reciprocal axes of the conventional cell. Valleys with a barrier of under 15 meV between them count as one. Where two bands cross, the interpolation can make the crossing look like a valley.", "The sums count the calculated bands' states within 1.2 eV of the band edges, with BoltzTraP2's limit on the Fermi function's argument (fd._FD_XMAX) set to 60. For the second set, our script finds the mean squared velocity at each energy in bins of 0.005 meV, on up to eight randomly shifted k-meshes.", "BoltzTraP2 interpolated the bands from 584 k-points that symmetry leaves distinct, and misses further points in and around the overlap by about 5 meV. As a check, the sums were repeated with those further points in the interpolation, and on a coarser mesh of the interpolated bands, each time with other random shifts. That changes the given tables of Seebeck coefficients and conductivities by 2% or less, with a coefficient's size taken as at least 86 μV/K and at most 500.", "If the real crystal has a gap, even HSE06 may leave it too narrow or closed, since the structure was relaxed without one, which can move the bonds that set it.", "The undoped crystal's own electrons and holes change the coefficient by 10 μV/K or more up to 10²⁰ per cm³ at 300 K, up to 10²⁰ at 600 K and up to 10²⁰ at 900 K, and the second set's often at heavier doping and lower temperature too. Those values, of which some even have their sign reversed, hang on the overlap, and on giving electrons and holes the same relaxation time.", "The undoped values hang on the overlap, and the coefficient above all on the assumption that electrons and holes have the same relaxation time. At 300, 600 and 900 K the two sets disagree even in its sign, so the bands alone don't settle it.", "The highest power factor is sought among the dopings of 10¹⁷ to 10²¹ per cm³ that give the coefficient the carriers' own sign, and leave the Fermi level within 0.5 eV of the overlap. At 600 and 900 K it is still rising at one of those limits. At 300, 600 and 900 K its coefficient is under 100 μV/K in size, so the carriers' own conduction of heat would leave a poor thermoelectric."]}, "run_times": {"this_property": ["r²SCAN+SOC single point with band energies, 3 runs (3 atoms, 864 k-points): from 8 s (bands at 72 k-points) to 16 s (bands at 258 k-points) on 16 vCPUs (AMD EPYC), summing to 35 s.", "r²SCAN+SOC single point with band energies, 3 runs (3 atoms, 864 k-points): from 10 s (bands at 16 k-points) to 13 s (bands at 31 k-points) on 4 vCPUs (AMD EPYC), summing to 33 s.", "Gaussian-process model of a hybrid's correction to the bands, 5 runs: 1 to 2 s each on 4 vCPUs (AMD EPYC), summing to 8 s.", "HSE06+SOC single point with band energies, 7 runs (3 atoms, 108 k-points, light settings): from 22 s (bands at 20 k-points) to 4.0 min (bands at 311 k-points) on 16 vCPUs, summing to 9.8 min.", "BoltzTraP2, band interpolation and Boltzmann transport, 3 runs (3 atoms, 5 bands): from 18 s to 35 s (both of those: 584 irreducible k-points) on 4 vCPUs (AMD EPYC), summing to 77 s.", "BoltzTraP2, band interpolation and search for valleys (3 atoms, 5 bands, 584 irreducible k-points): 11 s on 4 vCPUs (AMD EPYC).", "Together these used 2.9 vCPU-hours."]}}